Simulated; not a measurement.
{"formula": "Cu14Sc14O37", "space_group": "P1", "property": "a calculation that gave no result", "of": {"calculation": "small strains"}, "method": {"name": "small strains, for the crystal as relaxed in r²SCAN", "program": "The DFT code for the ground state"}, "notes": ["The remaining notes are on the crystal's structure and ground state.", "Without a U, r²SCAN can turn an insulating oxide or halide with moments into a metal.", "r²SCAN can give a metal moments that are too large, or that the real one lacks, and can choose the wrong order."], "caution": "The crystal's structure or ground state is in some doubt; see the notes after the results.", "structure": {"cell": {"a": 5.921, "b": 6.729, "c": 39.186, "alpha": 88.2, "beta": 86.64, "gamma": 73.57}, "sites": [["Cu", "1a", 0, 0, 0], ["Cu", "1a", 0, 0.4999, 0], ["Cu", "1a", 0.089, 0.6968, 0.0728], ["Cu", "1a", 0.09, 0.1978, 0.0727], ["Cu", "1a", 0.1811, 0.8959, 0.1454], ["Cu", "1a", 0.1853, 0.3913, 0.1467], ["Cu", "1a", 0.2394, 0.1291, 0.215], ["Cu", "1a", 0.2387, 0.6068, 0.2176], ["Cu", "1a", 0.2638, 0.3436, 0.2873], ["Cu", "1a", 0.2663, 0.8434, 0.2883], ["Cu", "1a", 0.3432, 0.0729, 0.3534], ["Cu", "1a", 0.3435, 0.5715, 0.3533], ["Cu", "1a", 0.4556, 0.2769, 0.4334], ["Cu", "1a", 0.4558, 0.7771, 0.4333], ["Cu", "1a", 0.5096, 0.0014, 0.4994], ["Cu", "1a", 0.5096, 0.5015, 0.4994], ["Cu", "1a", 0.563, 0.2259, 0.5664], ["Cu", "1a", 0.5631, 0.7258, 0.5665], ["Cu", "1a", 0.6384, 0.4437, 0.6427], ["Cu", "1a", 0.6384, 0.9429, 0.6431], ["Cu", "1a", 0.6763, 0.1688, 0.7139], ["Cu", "1a", 0.6772, 0.6743, 0.7129], ["Cu", "1a", 0.7389, 0.3883, 0.7767], ["Cu", "1a", 0.7468, 0.8811, 0.7847], ["Cu", "1a", 0.8166, 0.6084, 0.8541], ["Cu", "1a", 0.8189, 0.1028, 0.8552], ["Cu", "1a", 0.9101, 0.8021, 0.9274], ["Cu", "1a", 0.9109, 0.3032, 0.9273], ["Sc", "1a", 0.0227, 0.1299, 0.4617], ["Sc", "1a", 0.0227, 0.6301, 0.4616], ["Sc", "1a", 0.11, 0.0822, 0.6061], ["Sc", "1a", 0.1103, 0.5819, 0.6061], ["Sc", "1a", 0.1621, 0.3056, 0.6765], ["Sc", "1a", 0.1628, 0.8061, 0.6765], ["Sc", "1a", 0.1729, 0.5368, 0.7489], ["Sc", "1a", 0.1784, 0.035, 0.7493], ["Sc", "1a", 0.2472, 0.7561, 0.8211], ["Sc", "1a", 0.2977, 0.2401, 0.8187], ["Sc", "1a", 0.321, 0.9649, 0.8934], ["Sc", "1a", 0.4106, 0.4404, 0.8897], ["Sc", "1a", 0.412, 0.1636, 0.9655], ["Sc", "1a", 0.4988, 0.6386, 0.9621], ["Sc", "1a", 0.5011, 0.3613, 0.0378], ["Sc", "1a", 0.5881, 0.5594, 0.1102], ["Sc", "1a", 0.5881, 0.8363, 0.0345], ["Sc", "1a", 0.6791, 0.0351, 0.1065], ["Sc", "1a", 0.7028, 0.7582, 0.1803], ["Sc", "1a", 0.7507, 0.4818, 0.2509], ["Sc", "1a", 0.7526, 0.245, 0.1787], ["Sc", "1a", 0.758, 0.9805, 0.251], ["Sc", "1a", 0.7663, 0.2181, 0.3232], ["Sc", "1a", 0.7677, 0.7177, 0.3233], ["Sc", "1a", 0.9004, 0.4229, 0.3925], ["Sc", "1a", 0.9011, 0.9231, 0.3924], ["Sc", "1a", 0.9954, 0.3734, 0.5367], ["Sc", "1a", 0.9955, 0.8732, 0.5368], ["O", "1a", 0.0228, 0.1486, 0.3627], ["O", "1a", 0.0233, 0.6478, 0.3626], ["O", "1a", 0.0413, 0.2379, 0.9821], ["O", "1a", 0.0487, 0.9596, 0.0907], ["O", "1a", 0.0648, 0.3082, 0.7782], ["O", "1a", 0.0755, 0.8057, 0.776], ["O", "1a", 0.1293, 0.4355, 0.0545], ["O", "1a", 0.1305, 0.3587, 0.4312], ["O", "1a", 0.1306, 0.8588, 0.4313], ["O", "1a", 0.1362, 0.044, 0.8467], ["O", "1a", 0.145, 0.5111, 0.8493], ["O", "1a", 0.1478, 0.1489, 0.1671], ["O", "1a", 0.1838, 0.0811, 0.5108], ["O", "1a", 0.1838, 0.5812, 0.5107], ["O", "1a", 0.2197, 0.6313, 0.1279], ["O", "1a", 0.2306, 0.2511, 0.9186], ["O", "1a", 0.2391, 0.7039, 0.9216], ["O", "1a", 0.2446, 0.3036, 0.5781], ["O", "1a", 0.2446, 0.8037, 0.5782], ["O", "1a", 0.3189, 0.449, 0.9914], ["O", "1a", 0.3223, 0.0216, 0.649], ["O", "1a", 0.3226, 0.5211, 0.6489], ["O", "1a", 0.3289, 0.9018, 0.9943], ["O", "1a", 0.3524, 0.2498, 0.7203], ["O", "1a", 0.3547, 0.7505, 0.7196], ["O", "1a", 0.3655, 0.3207, 0.3354], ["O", "1a", 0.3657, 0.8203, 0.336], ["O", "1a", 0.4071, 0.6462, 0.0643], ["O", "1a", 0.4166, 0.964, 0.7909], ["O", "1a", 0.4186, 0.0995, 0.0671], ["O", "1a", 0.4205, 0.4684, 0.7899], ["O", "1a", 0.4207, 0.0317, 0.455], ["O", "1a", 0.4207, 0.5317, 0.4549], ["O", "1a", 0.4916, 0.703, 0.8608], ["O", "1a", 0.5004, 0.1591, 0.8614], ["O", "1a", 0.5001, 0.8413, 0.1382], ["O", "1a", 0.5116, 0.2952, 0.1391], ["O", "1a", 0.5536, 0.5335, 0.2069], ["O", "1a", 0.5598, 0.0433, 0.2081], ["O", "1a", 0.5815, 0.9005, 0.9329], ["O", "1a", 0.584, 0.2664, 0.2758], ["O", "1a", 0.5852, 0.769, 0.2756], ["O", "1a", 0.5927, 0.3538, 0.9357], ["O", "1a", 0.5966, 0.4718, 0.5438], ["O", "1a", 0.5966, 0.9715, 0.5439], ["O", "1a", 0.6657, 0.4883, 0.354], ["O", "1a", 0.6662, 0.9885, 0.3541], ["O", "1a", 0.671, 0.0982, 0.0057], ["O", "1a", 0.681, 0.551, 0.0086], ["O", "1a", 0.7611, 0.2959, 0.0783], ["O", "1a", 0.7631, 0.1277, 0.7609], ["O", "1a", 0.7692, 0.6379, 0.7596], ["O", "1a", 0.7697, 0.7487, 0.0814], ["O", "1a", 0.7732, 0.1994, 0.4218], ["O", "1a", 0.7733, 0.6996, 0.4218], ["O", "1a", 0.7814, 0.3673, 0.8723], ["O", "1a", 0.8362, 0.4217, 0.4879], ["O", "1a", 0.8362, 0.9217, 0.488], ["O", "1a", 0.8498, 0.8509, 0.8342], ["O", "1a", 0.8554, 0.488, 0.151], ["O", "1a", 0.8622, 0.9564, 0.154], ["O", "1a", 0.8704, 0.5644, 0.9455], ["O", "1a", 0.889, 0.1444, 0.5665], ["O", "1a", 0.8891, 0.6443, 0.5665], ["O", "1a", 0.9207, 0.6918, 0.2241], ["O", "1a", 0.9237, 0.196, 0.2271], ["O", "1a", 0.9392, 0.4274, 0.2955], ["O", "1a", 0.942, 0.9258, 0.2958], ["O", "1a", 0.9516, 0.0403, 0.9096], ["O", "1a", 0.9521, 0.8665, 0.6337], ["O", "1a", 0.9525, 0.366, 0.6337], ["O", "1a", 0.9584, 0.7621, 0.0179], ["O", "1a", 0.9946, 0.0937, 0.701], ["O", "1a", 0.9961, 0.5933, 0.7004]], "relaxed_in": "r²SCAN", "starting_structure": "a calculated one from the Materials Project"}, "ground_state": {"method": "r²SCAN", "program": "dft", "energy_above_hull_meV_per_atom": 79, "magnetic_order": "ferrimagnetic", "kind_of_order_is_decided_in_this_method": false}, "notes_on_the_results": {"notes": ["A strained cell's electrons did not reach self-consistency.", "The remaining notes are on the crystal's structure and ground state.", "The crystal's relaxation began in space group Cm with 65 atoms in the primitive cell, and didn't keep that symmetry.", "The magnetic order is undecided, since the lowest states are too close to rank with confidence.", "Against the structure on which the magnetic orders were first compared, the lowest one's relaxation shifts atoms by up to 0.81 Å."]}, "run_times": {"this_calculation": ["r²SCAN relaxation in a fixed cell for the elastic constants (130 atoms, 30 k-points, spin-polarised, 7 steps): 24 min on 16 vCPUs (Intel Xeon).", "r²SCAN relaxation in a fixed cell for the elastic constants, with its SCF unconverged, 4 runs (130 atoms, 30 k-points, spin-polarised): from 2.9 h (3 steps) to 9.4 h (8 steps) on 32 vCPUs, summing to 20 h.", "Together these used 641 vCPU-hours."]}}